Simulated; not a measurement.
{"formula": "CaSiO3", "space_group": "C2/c", "property": "point defect", "of": {"defect": "Cl on O's site", "site": ["O", "8f", 0.1452, 0.1491, 0.1936]}, "method": {"name": "DD-RSH-CAM supercell at one k-point, with the atoms held where r²SCAN left them after a search in PBEsol, and corrected for its size", "program": "VASP 6.6.1, with our DFT code for the band gap and the permittivities, and pydefect 0.10.1 for the correction", "known_error": "Seventeen donors' levels were 0.19 eV from measured ones on average, but the six deeper than 0.1 eV were 0.4 off and the worst 1.7."}, "notes": ["In our tests on nine oxides of Zn, Cd or main-group metals, DD-RSH-CAM's gap was always wider than the measured one, by 0.7 eV on average. So this gap may be too wide, and levels may lie nearer one edge or both than is given.", "The remaining notes are on the crystal's structure and ground state.", "A real form can lie above another if it is made at high pressure or temperature. DFT can also misrank two forms, as r²SCAN puts rutile above anatase, and hcp Co above bcc.", "The gap in r²SCAN is typically 20 to 30% too narrow, by our tests."], "caution": "Some of these results are doubtful; see the notes after them.", "structure": {"cell": {"a": 6.826, "b": 11.846, "c": 19.59, "beta": 90.65}, "sites": [["Ca", "4a", 0, 0, 0], ["Ca", "4e", 0, 0.0045, 0.25], ["Ca", "4e", 0, 0.3288, 0.25], ["Ca", "4e", 0, 0.6578, 0.25], ["Ca", "8f", 0.0111, 0.3355, 0.5004], ["Si", "8f", 0.0933, 0.1703, 0.6279], ["Si", "8f", 0.2016, 0.2027, 0.1222], ["Si", "8f", 0.2066, 0.4615, 0.1249], ["O", "8f", 0.0517, 0.0574, 0.8739], ["O", "8f", 0.0561, 0.2815, 0.8748], ["O", "8f", 0.1096, 0.3327, 0.1237], ["O", "8f", 0.1452, 0.1491, 0.1936], ["O", "8f", 0.1523, 0.1546, 0.0479], ["O", "8f", 0.1547, 0.4876, 0.6974], ["O", "8f", 0.1581, 0.4849, 0.5524], ["O", "8f", 0.1911, 0.1721, 0.7022], ["O", "8f", 0.2009, 0.1703, 0.5565]], "relaxed_in": "r²SCAN", "starting_structure": "a measured one from the Crystallography Open Database"}, "values": {"host_band_gap_eV": 8.93, "stable_charges": [1, -1], "transition_levels": [{"charges": "+1/-1", "above_valence_band_eV": 6.46, "below_conduction_band_eV": 2.47}]}, "ground_state": {"method": "r²SCAN", "program": "our DFT code", "energy_above_hull_meV_per_atom": 17, "magnetic_order": "none"}, "notes_on_the_results": {"notes": ["Charges from +1 to −1 were calculated, in a supercell of 180 atoms whose images lie 11.8 Å apart. There, at one mean-value k-point, away from Γ, VASP relaxed 13 defect structures with PBEsol, and then, with r²SCAN, the best at each charge that the defect held. A relaxation stops, often at its first step in the second functional, once it is predicted to gain under 4 meV more in the first or 8 meV in the second, and that gain is counted. One that runs out of steps may have up to 50 meV left. The size correction (after Kumagai and Oba) uses a static permittivity of 7.6 to 10.1 by axis. Of three sites it is on the one that is lowest at a charge of +1, by 0.22 and 1.51 eV in PBEsol. Its other charges were started only there, and on another site its levels may differ. Of the nine sites that O has, only three were calculated.", "VASP then ran DD-RSH-CAM on three of the defect's structures and on the perfect cell, with the atoms held. Those are the states that were stable in r²SCAN or might become so, and the hybrid hasn't tested any other charge. The valence-band top is the perfect cell's highest level, moved by r²SCAN's step from its k-point to the true top, and the gap of 8.9 eV is DD-RSH-CAM's by our DFT code. DD-RSH-CAM's share of exact exchange falls from 100% at short range to 37% at long range, which is the inverse of the crystal's electronic permittivity, and is half way between at 0.3 Å.", "As the Fermi level rises through the gap, the defect's charge goes from +1 to −1. (+1/−1) lies 6.46 eV above the valence-band top and 2.47 eV below the conduction-band bottom. It takes more than one electron at once (negative U), and there the charge 0 lies 0.53 eV higher.", "Counting from the valence-band top, the study from r²SCAN's energies, in HSE06's gap of 6.5 eV, has (+1/−1) at 4.72 eV. That puts (+1/−1) 1.81 eV below HSE06's conduction-band bottom.", "At a charge of +1, it has 1 Si at 2.05 Å and 3 Ca at 2.59 to 2.98 Å, where O had 1 Si at 1.59 Å and 3 Ca at 2.27 to 2.65 Å. At a charge of −1, it has 3 Ca at 2.64 to 2.72 Å, 6 O at 2.76 to 3.03 Å and 3 Si at 3.00 to 3.15 Å, where O had 1 Si at 1.59 Å, 3 Ca at 2.27 to 2.65 Å and 2 O at 2.99 Å (of which 1 Si is now 3.57 Å away), and lies 2.2 Å off the site, and 3 O atoms have moved 0.7 Å away from the defect's site.", "At a charge of −1, DD-RSH-CAM leaves a force of 1.0 eV/Å, net of any in the perfect cell, on an atom, so that state might gain up to some tenths of an eV by relaxing.", "At a charge of −1 it has moved so far that it is really an interstitial beside a vacancy. Only the nearest neighbours are listed, so longer bonds may be left out.", "The remaining notes are on the crystal's structure and ground state.", "The crystal lies 17 meV per atom above another structure of this formula, a measured one (COD 9005777) in space group P-1."]}, "run_times": {"this_property": ["Our DFT code, r²SCAN DFPT permittivity and Born charges with their ground state (60 atoms, 12 k-points, further k-points of its own for the field's response): 55 s on 16 vCPUs (AMD EPYC).", "Our DFT code, RPA@r²SCAN dielectric matrix at one q-point with its ground state (60 atoms, 3 k-points, 3,304 empty bands, 100 eV screening cutoff): 7.5 min on 16 vCPUs (AMD EPYC).", "Our DFT code, DD-RSH-CAM single point (60 atoms, 9 k-points): 2.6 min on 32 vCPUs (AMD EPYC).", "Our DFT code, r²SCAN single point (60 atoms, 12 k-points): 9 s on 16 vCPUs (AMD EPYC).", "Our DFT code, HSE06 single point (60 atoms, 9 k-points): 1.7 min on 32 vCPUs (AMD EPYC).", "Our DFT code, r²SCAN single point with band energies (60 atoms, 30 k-points, bands at 4 k-points): 29 s on 16 vCPUs (AMD EPYC).", "Our DFT code, r²SCAN DFPT Γ-point phonons, permittivity and Born charges with their ground state (60 atoms, 12 k-points, further k-points of its own for the field's response): 4.5 min on 16 vCPUs (AMD EPYC).", "pydefect, finite-size charge corrections, 14 runs: 2 to 4 s each on 4 vCPUs (AMD EPYC), summing to 49 s.", "Its runs, timed or not, include those on the perfect crystal, and the semilocal search for the defect's structures."]}}